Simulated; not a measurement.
{"formula": "Y2Fe2B2C", "space_group": "C2/m", "property": "orbital make-up of the electronic states", "method": {"name": "r²SCAN, with Löwdin's projections of the states", "program": "our DFT code", "known_error": "In our tests on 61 crystals, our DFT code and VASP agreed within 0.05 eV on a centre and 1 point on a share nine times in ten, but another choice of orbitals often changes a share by 10 to 60% of itself, and typically moves a centre by 0.1 eV, or by 0.3 for an early metal's d and 0.7 for a metal's p."}, "notes": ["Our DFT code projects the states on free atoms' orbitals, made orthogonal by Löwdin's method, and our own script averages over energy, so counts and shares are approximate.", "A shell's centre is the mean energy of the middle 80% of its filled states, over all its element's atoms, and its marks are the means around their 10% and 90% points. Its count includes its share of the bonds, so a formally empty shell has one too.", "Energies are from the Fermi level, and states are counted down to −12 eV, or −17 for Y 4d, B 2p and C 2p. A shell may have gaps between its marks, so its centre is a mean and needn't be a level. Weight in a distant band can pull a mark far out, and the centre too.", "Densities of states are of both spins, and are converged to about 5%, except beside narrow peaks and in dips. Those at the Fermi level are averaged over about 0.1 eV, so beside a steep edge they take in its tail.", "The rest of the states lies in shells that aren't named, such as most elements' outer s, or in no orbital, as between the atoms. Most metals' empty p shells aren't projected on, so their neighbours' counts and shares take in part of that weight.", "The d shell of Y is wide enough to take in part of the neighbours' states, so its weight in the filled states and at the Fermi level can be too high.", "The remaining notes are on the crystal's structure and ground state.", "r²SCAN puts the magnetic metals Cr, Fe and Co too low in energy beside many of their compounds, so one that has been made can seem unstable, most of all where that element is among its competing phases."], "caution": "The crystal's structure or ground state is in some doubt; see the notes after the results.", "structure": {"cell": {"a": 10.178, "b": 3.564, "c": 6.401, "beta": 126.37}, "sites": [["Y", "4i", 0.4385, 0, 0.6866], ["Fe", "4i", 0.2029, 0, 0.0931], ["B", "4i", 0.1962, 0, 0.7683], ["C", "2a", 0, 0, 0]], "relaxed_in": "r²SCAN", "starting_structure": "a calculated one, made by putting other elements into a structure from the Materials Project or the Crystallography Open Database and relaxing it with the learned potential PET-OMat"}, "values": {"filled_shells": {"Y 4d": {"electrons_per_atom": 2.0, "centre_eV": null, "lower_mark_eV": null, "upper_mark_eV": -0.4}, "Fe 3d": {"electrons_per_atom": 6.8, "centre_eV": -2.34, "lower_mark_eV": -4.8, "upper_mark_eV": -0.6}, "B 2p": {"electrons_per_atom": 2.5, "centre_eV": -2.79, "lower_mark_eV": -4.7, "upper_mark_eV": -1.3}, "C 2p": {"electrons_per_atom": 3.2, "centre_eV": -3.93, "lower_mark_eV": -4.9, "upper_mark_eV": -1.8}}, "states_at_the_fermi_level_per_eV_per_atom": 0.32, "mean_states_per_eV_per_atom_in_ranges_from_the_fermi_level": {"−1.5 to 0 eV": 0.67, "−0.3 to 0 eV": 0.5, "0 to 0.3 eV": 0.33, "0 to 1.5 eV": 0.5}, "shares_at_the_fermi_level_percent": {"Fe 3d": 48, "Y 4d": 30, "B 2p": 11, "C 2p": 5, "the rest": 7}, "states_at_the_fermi_level_per_eV_per_atom_of_its_element": {"Y 4d": 0.33, "Fe 3d": 0.54, "B 2p": 0.12, "C 2p": 0.12}}, "ground_state": {"method": "r²SCAN", "program": "our DFT code", "energy_above_hull_meV_per_atom": 45, "magnetic_order": "antiferromagnetic"}, "notes_on_the_results": {"notes": ["Part of Y 4d lies far down, among the s bands, which pull its lower mark down to −8.3 eV, and can pull its centre too, which comes out at −2.97 eV, so neither is given as a value.", "Within 1.5 eV of the Fermi level the density of states, per eV and atom and averaged over about 0.1 eV, is highest (1.27) at −1.20 eV. It stays above half of that from −1.38 to −0.98 eV. Within 1.5 eV of the Fermi level it is lowest (0.23) at the lower end of that range.", "The remaining notes are on the crystal's structure and ground state.", "DFT often gives a metal weak moments that the real one lacks, so this one's may not be real."]}, "run_times": {"this_property": ["Our DFT code, r²SCAN single point with density of states (14 atoms, 484 k-points, 2,527-point k-mesh for the density of states, spin-polarised): 2.6 min on 16 vCPUs (AMD EPYC)."]}}